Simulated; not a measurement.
{"formula": "LaNi2B", "space_group": "P6_222", "property": "optical response and colour of a metal", "method": {"name": "r²SCAN", "program": "dft", "known_error": "In our tests on 21 metals, its reflectance near 633 nm missed the measured one by 4 percentage points in the median, but by 19 to 28 in copper, TiN and AuAl₂, and in an earlier test by 38 in VN."}, "notes": ["The spectrum is that of independent particles, without local fields or spin–orbit coupling. The free electrons' damping isn't calculated, but taken as 0.1 eV. The transitions between bands are smeared by 0.1 eV, and their lifetimes, which would smooth peaks and dips, are left out.", "A reflectance is a flat surface's at normal incidence, and the colour is that of its mirror reflection in daylight. They and ε are means over polarisations. The film is free-standing and has that mean ε, and the sunlight is AM1.5G. The sphere is far smaller than the wavelength, and a value for a range is a mean over photon energy.", "r²SCAN misplaces the f levels of La, so the transitions from or to them are unreliable.", "The lowest plasmon is taken as the first energy at which ε₁ rises through zero with an ε₂ under 2, or under 5 if that zero is sharp. The strongest peak of energy loss can lie far higher. Over 8 eV ε₁ often grazes zero, so the plasmon can be many eV wide, and another zero could have counted. Its energy hasn't been tested against measurement."], "structure": {"cell": {"a": 5.503, "c": 6.585}, "sites": [["La", "3c", 0.5, 0, 0], ["Ni", "6i", 0.1347, 0.2694, 0], ["B", "3d", 0.5, 0, 0.5]], "relaxed_in": "r²SCAN", "starting_structure": "a calculated one from the Alexandria database"}, "values": {"unscreened_plasma_energy_of_free_electrons_eV": 2.47, "least_unscreened_plasma_energy_over_polarisations_eV": 2.34, "polarisation_of_plasmon_and_onset": "along c", "lowest_plasmon_eV": 13.03, "interband_onset_eV": null, "reflectance_percent": {"450 nm": 57, "550 nm": 57, "633 nm": 59, "650 nm": 60}, "permittivity_at_633_nm": {"ε1": -1.3, "ε2": 27}, "interband_ε2": {"0.5 eV": 47, "0.75 eV": 51, "1 eV": 38, "1.25 eV": 28, "1.5 eV": 29, "2 eV": 26, "3 eV": 13, "5 eV": 7.0}, "plasmonic_quality_−ε1/ε2_at_633_nm": 0.05, "colour_CIELAB": {"L*": 81, "a*": 0, "b*": 1, "C*": 1}, "sunlight_absorbed_by_an_opaque_piece_percent": 42, "daylight_through_a_10_nm_film_percent": 18, "width_of_hyperbolic_range_eV": 0.0, "absorption_of_a_small_sphere_in_water_um2_per_um3": {"400 to 700 nm": 14, "700 to 1350 nm": 4.0}, "mean_interband_ε2_from_800_to_2500_nm": 38}, "ground_state": {"method": "r²SCAN", "program": "dft", "energy_above_hull_meV_per_atom": 72, "magnetic_order": "none"}, "notes_on_the_results": {"notes": ["The free electrons' plasma energy is 2.47 eV (2.3 across c and 2.7 along c). The plasmon is given for light polarised along c, where the crystal conducts best. That polarisation's ε₁ first rises through zero at 0.35 eV, but with an ε₂ of 89 that is too damped to count as a plasmon. The lowest zero that is sharp, or has little loss, is the plasmon at 13.03 eV.", "For light polarised along c, the ε₂ of the transitions between bands is already over 1 at 0.3 eV, the lowest energy that is looked at, so no onset is given. A clear window, in which it stays under 1 just above the plasmon, is looked for only where the plasmon lies under 5 eV.", "At 633 nm, depending on the polarisation, it reflects 61% across c and 55% along c, a contrast of 6 points.", "The absorption of a small sphere of it in water has no strong, clear peak between 0.5 and 5 eV, but rises to 75 μm² per μm³ by 5 eV. The sphere's plasmon needs ε₁ near −3.5 and a small ε₂.", "From 0.68 eV to 1.20 eV, ε₁ is negative for one polarisation and positive for another, and that is the widest of several such stretches. But to count as hyperbolic it has to be larger in size than ε₂ in both, and no such range is 0.05 eV wide. Within that stretch it comes nearest at 1.08 eV, where ε is 6.9 + 31i across c and −6.1 + 35i along c."]}, "run_times": {"this_property": ["r²SCAN single point with independent-particle optics (12 atoms, 448 k-points, 196 bands, k·p interpolation between the k-points): 4.2 min on 4 vCPUs (Intel Xeon)."]}}